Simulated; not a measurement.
{"material": "amorphous Zn₅₈Si₃₀W₁₂ oxide", "nominal_atomic_percent": {"O": 60.63, "Si": 11.81, "W": 4.72, "Zn": 22.83}, "how_its_cells_were_made": "The learned potential PET-MAD-S 1.6 cooled 6 melts of about 101 atoms (starting temperature 3500 to 4000 K) at 78 to 87 K/ps, with its pressure corrected to DFT's, to 45% of their starting temperature, and then to 300 K in a few ps. VASP, in r²SCAN+rVV10 without spin, then relaxed each glass's atoms and volume at 0 K. Springs kept the hot anions from pairing. So fast a quench leaves more disorder than a real glass has, and the composition may really crystallise or unmix.", "cells": 6, "density": {"method": "The volume that VASP's r²SCAN+rVV10 gave after the learned potential's quench.", "known_error": "It was 4% from the measured density (root mean square) in 45 oxide glasses and dense films.", "g_per_cm3": 4.64}, "thermal_conductivity": {"method": "Calculated by the harmonic theory of Allen and Feldman, in r²SCAN+rVV10 without spin, by our plane-wave PAW DFT code. That relaxed each cell's atoms again at its volume, to 0.003 eV/Å, and found its force constants by perturbation theory, at 500 eV and Γ. They were interpolated to 4×4×4 wavevectors, with the long-ranged forces of the Born charges. A mode's diffusivity sums its couplings to the others by the heat flux, and we gave that sum's delta function a Gaussian's standard deviation of 1.1 meV, which is four spacings of the lower half of the modes. The modes have Bose–Einstein statistics, and the structure is frozen at every temperature. Anharmonicity, the long free paths of sound waves, any electrons' heat and a film's interfaces are left out.", "known_error": "It usually reads low, and it failed its check on films. For about 55 bulk oxide glasses at room temperature, it gave a median 0.8 of the measured value, and 0.65 to 1.1 for eight in ten. About a quarter of those were measured as diffusivities, which we multiplied by our own heat capacities. For 19 oxide and nitride films the median was 0.8 too, but that range was 0.5 to 1.6, and it predicted the changes between one laboratory's films no better than assuming none. In–Zn and In–Ga–Zn oxides read 0.45 to 0.75, and no oxide of Hf or Zr could be checked. Other temperatures are nearly unchecked, and the cold values can be much lower still, as Si₃N₄'s was at 100 K.", "numerical_tests": "In tests on three to fourteen oxide cells each, other k-points, a higher cutoff or HSE06 moved the value at 300 K by under 2%. Twice the atoms moved Al₂O₃'s by 2%, and SiO₂'s by −1 ± 8%. VASP's force constants, with our own sum, agreed within 3% in two cells.", "at_300_k_w_per_m_k": 0.594, "its_standard_error_over_the_cells": 0.02, "by_cell_at_300_k_w_per_m_k": {"1": 0.574, "2": 0.608, "3": 0.669, "4": 0.587, "5": 0.588, "6": 0.542}, "thermal_diffusivity_at_300_k_mm2_per_s": 0.265, "by_temperature_w_per_m_k": {"100 K": 0.361, "150 K": 0.459, "200 K": 0.521, "250 K": 0.563, "300 K": 0.594, "400 K": 0.636, "500 K": 0.662, "600 K": 0.678}}, "minimum_thermal_conductivity": {"method": "Cahill and Pohl's formula, for comparison, with the speeds of sound from Voigt's averages of VASP's r²SCAN+rVV10 elastic constants. For those a learned potential proposed how the ions follow a strain.", "known_error": "For about 75 oxides and nitrides, the value at 300 K was a median 1.0 times the measured one, and 0.7 to 1.6 for eight in ten. Such cells' Young's moduli average about a fifth under the measured ones, so the speeds are probably a tenth low.", "longitudinal_and_transverse_speeds_km_per_s": [4.67, 2.46], "at_300_k_w_per_m_k": 0.87, "at_high_temperature_w_per_m_k": 0.96}, "thermodynamics": {"method": "Our harmonic sums over the same r²SCAN+rVV10 modes of our DFT code, at constant volume.", "known_error": "They weren't checked against measurements. They leave out anharmonicity, expansion, the glass transition and the configurational entropy.", "heat_capacity_j_per_g_k": {"100 K": 0.221, "150 K": 0.314, "200 K": 0.385, "250 K": 0.44, "300 K": 0.484, "400 K": 0.545, "500 K": 0.583, "600 K": 0.608}, "vibrational_entropy_at_300_k_j_per_k_and_mole_of_atoms": 20.2, "zero_point_energy_mev_per_atom": 77.3}, "vibrations": {"method": "Our sums over the same harmonic r²SCAN+rVV10 modes and Allen–Feldman diffusivities of our DFT code, with the cells pooled. A participation ratio is 1 where all atoms share a mode's energy equally.", "known_error": "They weren't checked against measurements. In four cells of various glasses, VASP's wavenumbers agreed within about 5 cm⁻¹ (root mean square). So small a cell describes the lowest band poorly, and overstates a localised mode's participation ratio.", "columns": ["per cent of the modes", "their mean diffusivity in mm²/s", "per cent of the conductivity at 300 K", "their mean participation ratio at Γ", "per cent of the infrared intensity at Γ, by the Born charges of every cell"], "by_wavenumber_per_cm": {"0 to 100": [11.7, 0.452, 27.7, 0.25, 0.9], "100 to 200": [19.1, 0.347, 33.7, 0.35, 4.2], "200 to 300": [14.3, 0.258, 17.5, 0.38, 6.8], "300 to 400": [12.2, 0.173, 9.0, 0.32, 7.1], "400 to 500": [10.1, 0.134, 5.0, 0.24, 8.4], "500 to 600": [8.4, 0.12, 3.1, 0.17, 9.2], "600 to 700": [4.5, 0.079, 0.9, 0.09, 7.8], "700 to 800": [3.4, 0.074, 0.5, 0.08, 8.8], "800 to 900": [5.2, 0.113, 0.9, 0.1, 17.0], "900 to 1000": [6.6, 0.164, 1.3, 0.13, 18.4], "1000 to 1100": [3.9, 0.153, 0.5, 0.09, 9.2], "1100 to 1200": [0.7, 0.084, 0.0, 0.03, 2.1]}}, "dielectric_response": {"method": "Perturbation theory in r²SCAN+rVV10 by our DFT code, on a shifted 2×2×2 mesh, with the ions' part from the harmonic modes at Γ. One soft mode can dominate that part in a cell, so these are medians over every cell.", "known_error": "These weren't themselves checked against measurements. In 356 oxide cells both constants were a median 2% above those of a method in VASP, whose static constant erred by about 25% against measured oxides. That one was 1.6 to 1.8 times too high for five of nine films with much La or Zr, and only 0.4 to 0.6 of the four highest measured constants, those of Nb₂O₅, SrTa₂O₆, LaLuO₃ and a bismuth borate.", "electronic_dielectric_constant": 3.19, "static_dielectric_constant": 9.5, "mean_born_charges_e": {"O": -1.83, "Si": 3.28, "W": 4.95, "Zn": 2.16}}, "run_times": ["r²SCAN+rVV10 relaxation, perturbation theory with a field and Allen–Feldman sums in our DFT code, 6 runs (98 to 102 atoms): 449 to 734 s each on 16 vCPUs (AMD EPYC, Intel Xeon)."]}